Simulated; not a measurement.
{"formula": "Li8N2Te", "space_group": "I4_1md", "property": "point defect", "of": {"defect": "Mg on Li's site", "site": ["Li", "8b", 0, 0.1542, 0.1845]}, "method": {"name": "HSE06 supercell at one k-point, with the atoms held where r²SCAN left them after a search in PBEsol, and corrected for its size", "program": "VASP 6.6.1, with our DFT code for the band gap and the permittivities, and pydefect 0.10.1 for the correction"}, "notes": ["Only the nearest neighbours are listed, so longer bonds may be left out.", "The remaining notes are on the crystal's structure and ground state.", "The gap in r²SCAN is typically 20 to 30% too narrow, by our tests."], "caution": "Some of these results are doubtful; see the notes after them.", "values": {"host_band_gap_eV": 3.39, "stable_charges": [1, 0], "transition_levels": [{"charges": "+1/0", "above_valence_band_eV": null, "below_conduction_band_eV": null}]}, "structure": {"cell": {"a": 7.167, "c": 10.191}, "sites": [["Li", "4a", 0, 0, 0], ["Li", "4a", 0, 0, 0.4178], ["Li", "8b", 0, 0.1542, 0.1845], ["Li", "16c", 0.1861, 0.2456, 0.5476], ["N", "8b", 0, 0.269, 0.3759], ["Te", "4a", 0, 0, 0.7296]], "relaxed_in": "r²SCAN", "starting_structure": "a calculated one from the Materials Project"}, "ground_state": {"method": "r²SCAN", "program": "our DFT code", "energy_above_hull_meV_per_atom": 0, "magnetic_order": "none"}, "notes_on_the_results": {"notes": ["Charges from +1 to −1 were calculated, in a supercell of 88 atoms whose images lie 10.1 Å apart. There, at one mean-value k-point, away from Γ, VASP relaxed 13 defect structures with PBEsol, and then, with r²SCAN, the best at each charge that the defect held. A relaxation stops, often at its first step in the second functional, once it is predicted to gain under 4 meV more in the first or 8 meV in the second, and that gain is counted. One that runs out of steps may have up to 50 meV left. The size correction (after Kumagai and Oba) uses a static permittivity of 14.9 to 15.2 by axis. Of three sites it is on the one that is lowest at a charge of +1, by 0.17 and 0.25 eV in PBEsol. Its other charges were started only there, and on another site its levels may differ. Of the four sites that Li has, only three were calculated.", "VASP then ran HSE06 on three of the defect's structures and on the perfect cell, with the atoms held. Those are the states that were stable in r²SCAN or might become so, and the hybrid hasn't tested any other charge. The valence-band top is the perfect cell's highest level, moved by r²SCAN's step from its k-point to the true top, and the gap of 3.4 eV is HSE06's by our DFT code. These values leave out spin–orbit coupling, which narrows the ground state's gap by 0.04 eV.", "A carrier that is widely spread in r²SCAN isn't shown to be localised in the hybrid. In so small a cell its exchange with itself and the size correction then make its level too deep, so that isn't settled.", "As the Fermi level rises through the gap, the defect's charge goes from +1 to 0. (+1/0) isn't settled, and came out 3.22 eV above the valence-band top and 0.17 eV below the conduction-band bottom. No negative state was found to be stable in the gap (though the crossing (0/−1) lies only 0.07 eV inside the conduction band).", "Counting from the valence-band top, the study from r²SCAN's energies, in the same gap, has (+1/0) not settled.", "At a charge of +1, it has 3 N at 2.06 to 2.11 Å and 4 Li at 2.41 Å, where Li had 3 N at 2.08 to 2.12 Å and 4 Li at 2.17 to 2.21 Å. At a charge of 0, with one unpaired electron and 47% of the atoms' spin on one Mg, one N, one Te and two Li, it has 3 N at 2.09 to 2.16 Å and 4 Li at 2.36 to 2.43 Å, where Li had 3 N at 2.08 to 2.12 Å and 4 Li at 2.17 to 2.21 Å.", "At a charge of 0 the structure wasn't relaxed in the hybrid, and may spread the electron too far in so polar a crystal, so its level may be deeper.", "HSE06 often makes so wide a gap too narrow, by a few tenths of an eV or, in the widest, by over 2 eV, so levels may lie further from one edge or both than is given, and one just inside the true gap may be missed."], "on_the_method": {"known_error": "Twenty donors' levels were 0.13 eV from measured ones on average, but the eight deeper than 0.1 eV were 0.3 off and the worst 1.2."}}, "run_times": {"this_property": ["Our DFT code, r²SCAN single point (22 atoms, 75 k-points): 12 s on 4 vCPUs (AMD EPYC).", "Our DFT code, HSE06 single point with band energies (22 atoms, 75 k-points, bands at 4 k-points): 1.8 min on 16 vCPUs (AMD EPYC).", "Our DFT code, r²SCAN single point with band energies (22 atoms, 75 k-points, bands at 4 k-points): 11 s on 4 vCPUs (AMD EPYC).", "Our DFT code, r²SCAN DFPT Γ-point phonons, permittivity and Born charges with their ground state (22 atoms, 75 k-points, further k-points of its own for the field's response): 39 s on 16 vCPUs (AMD EPYC).", "pydefect, finite-size charge corrections, 22 runs: 2 to 5 s each on 4 vCPUs (AMD EPYC), summing to 64 s.", "Its runs, timed or not, include those on the perfect crystal, and the semilocal search for the defect's structures."]}}